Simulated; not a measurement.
{"formula": "Ta2NiB2", "space_group": "P4/mbm", "property": "Bader charges", "method": {"name": "r²SCAN, with Bader's analysis of the density", "program": "our DFT code", "known_error": "In our tests on over 100 crystals, our DFT code's and VASP's mean charges of an element differed by 0.01 e in the median, and by about 0.3 e at most, in perchlorates, where our DFT code's match a calculation with all the electrons."}, "notes": ["A Bader charge is not an oxidation state: in a salt it's usually smaller, and in an alloy it also counts how the atoms share the space.", "Our own script averages the atoms' charges, and gives any maximum of the density on a bond between two like atoms of a non-metal or metalloid to those atoms.", "Electrons between the atoms, as in an electride, count as an atom's unless the density has a maximum there.", "The values leave out spin–orbit coupling."], "values": {"mean_charges_e": {"Ta": 1.42, "Ni": -0.43, "B": -1.2}, "mean_basin_volumes_Å3": {"Ta": 12.2, "Ni": 11.7, "B": 9.8}}, "structure": {"cell": {"a": 5.79, "c": 3.314}, "sites": [["Ta", "4g", 0.181, 0.681, 0], ["Ni", "2b", 0, 0, 0.5], ["B", "4h", 0.3909, 0.8909, 0.5]], "relaxed_in": "r²SCAN", "starting_structure": "a calculated one from the Alexandria database"}, "ground_state": {"method": "r²SCAN", "program": "our DFT code", "energy_above_hull_meV_per_atom": 76, "magnetic_order": "none"}, "notes_on_the_results": {"notes": ["The remaining notes are on the crystal's structure and ground state.", "Another structure of this formula, one from Alexandria in space group Immm, lies 46 meV per atom below the crystal."]}, "run_times": {"this_property": ["Our DFT code, r²SCAN single point with Bader charges (10 atoms, 720 k-points): 45 s on 4 vCPUs (Intel Xeon)."]}}